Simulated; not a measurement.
{"formula": "CsKGeTeS2", "space_group": "C2/m", "property": "orbital make-up of the electronic states", "method": {"name": "r²SCAN+rVV10, with Löwdin's projections of the states", "program": "our DFT code", "known_error": "In our tests on 61 crystals, our DFT code and VASP agreed within 0.05 eV on a centre and 1 point on a share nine times in ten, but another choice of orbitals often changes a share by 10 to 60% of itself, and typically moves a centre by 0.1 eV, or by 0.3 for an early metal's d and 0.7 for a metal's p."}, "notes": ["Our DFT code projects the states on free atoms' orbitals, made orthogonal by Löwdin's method, and our own script averages over energy, so counts and shares are approximate.", "A shell's centre is the mean energy of the middle 80% of its filled states, over all its element's atoms, and its marks are the means around their 10% and 90% points. Its count includes its share of the bonds, so a formally empty shell has one too.", "Energies are from the valence-band top, and states are counted down to −17 eV. A shell may have gaps between its marks, so its centre is a mean and needn't be a level. Weight in a distant band can pull a mark far out, and the centre too.", "The shares of the highest filled and the lowest empty state are means over any states that are degenerate with them. Those within 0.3 eV can differ, since a flatter band nearby can outweigh that state.", "The rest of the states lies in shells that aren't named, such as most elements' outer s, or in no orbital, as between the atoms. Most metals' empty p shells aren't projected on, so their neighbours' counts and shares take in part of that weight.", "The empty d shell of Cs isn't projected on, so the other atoms' shares take in part of that weight.", "These states are calculated without spin–orbit coupling, which would split Cs 5p and Te 5p.", "The remaining notes are on the crystal's structure and ground state.", "The gap in r²SCAN+rVV10 is typically 20 to 30% too narrow, by our tests."], "values": {"filled_shells": {"Cs 5p": {"electrons_per_atom": 6.0, "centre_eV": -8.04, "lower_mark_eV": -8.2, "upper_mark_eV": -7.7}, "K 3p": {"electrons_per_atom": 6.0, "centre_eV": -13.46, "lower_mark_eV": -13.6, "upper_mark_eV": -13.4}, "Ge 4s": {"electrons_per_atom": 1.2, "centre_eV": -9.65, "lower_mark_eV": -14.4, "upper_mark_eV": -6.3}, "Ge 4p": {"electrons_per_atom": 2.3, "centre_eV": null, "lower_mark_eV": null, "upper_mark_eV": -2.5}, "Te 5s": {"electrons_per_atom": 1.8, "centre_eV": -9.78, "lower_mark_eV": -10.4, "upper_mark_eV": -6.1}, "Te 5p": {"electrons_per_atom": 4.7, "centre_eV": -0.96, "lower_mark_eV": -3.6, "upper_mark_eV": -0.2}, "S 3p": {"electrons_per_atom": 4.8, "centre_eV": -2.22, "lower_mark_eV": -5.4, "upper_mark_eV": -0.8}}, "shares_within_0.3_eV_of_the_valence_band_top_percent": {"Te 5p": 84, "S 3p": 11, "Ge 4p": 1, "the rest": 4}, "shares_within_0.3_eV_of_the_conduction_band_bottom_percent": {"S 3p": 32, "Ge 4s": 28, "Te 5p": 16, "Ge 4p": 7, "the rest": 17}, "shares_of_the_highest_filled_state_percent": {"Te 5p": 89, "S 3p": 9, "the rest": 1}, "shares_of_the_lowest_empty_state_percent": {"S 3p": 31, "Ge 4s": 28, "Te 5p": 12, "Ge 4p": 9, "the rest": 20}}, "structure": {"cell": {"a": 13.898, "b": 7.081, "c": 10.342, "beta": 127.25}, "sites": [["Cs", "4i", 0.2282, 0, 0.8546], ["K", "4i", 0.4258, 0, 0.6261], ["Ge", "4i", 0.1203, 0, 0.1821], ["Te", "4i", 0.1104, 0, 0.4174], ["S", "4g", 0, 0.2365, 0], ["S", "4i", 0.2986, 0, 0.2412]], "relaxed_in": "r²SCAN+rVV10", "starting_structure": "a calculated one from the Open Quantum Materials Database"}, "ground_state": {"method": "r²SCAN+rVV10", "program": "our DFT code", "energy_above_hull_meV_per_atom": 13, "magnetic_order": "none"}, "notes_on_the_results": {"notes": ["Part of Ge 4p lies far down, among the s bands, which pull its lower mark down to −12.7 eV, and can pull its centre too, which comes out at −5.68 eV, so neither is given as a value.", "The highest energy at which Cs 5p holds most of the states is −7.83 eV, and the next band begins 0.30 eV above that. The highest energy at which K 3p holds most of the states is −13.38 eV, and the next band begins 0.60 eV above that."]}, "run_times": {"this_property": ["Our DFT code, r²SCAN+rVV10 single point with density of states (12 atoms, 5×5×5 k-mesh, 10×10×10 k-mesh for the density of states): 87 s on 16 vCPUs (Intel Xeon)."]}}